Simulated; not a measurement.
{"formula": "ZnScInSe3", "space_group": "Cmcm", "property": "dielectric response", "method": {"name": "r²SCAN perturbation theory for the field, and r²SCAN+rVV10 finite displacements for the vibrations, at 0 K", "program": "dft", "known_error": "In our tests against measurements, in r²SCAN, electronic permittivities over 5, in transition metals' compounds, were typically 16% too high (12 crystals)."}, "notes": ["In our tests on crystals that have gaps under 1.5 eV and no Pb or Bi, the electronic permittivity was up to 40% off.", "The indices and the reflectance, at normal incidence, hold well below the gap and above the vibrations, and the polarisability is by Clausius and Mossotti's relation. A single permittivity is a mean over directions, and the single index and the reflectance follow from the mean electronic permittivity. The principal indices are listed lowest first, and the birefringence is their spread.", "Tensors have x along a and y in the plane of a and b, and a Born tensor is that of the atom at its site's listed position, with a row for each direction of the field. An element's sites are numbered in the structure's order.", "The listed frequencies are harmonic, at Γ and transverse, with each degenerate set given once. Stability away from Γ wasn't calculated.", "The remaining notes are on the crystal's structure and ground state.", "The gap in r²SCAN+rVV10 is typically 20 to 30% too narrow, by our tests."], "caution": "Some of these results are doubtful; see the notes after them.", "structure": {"cell": {"a": 3.919, "b": 14.25, "c": 10.356}, "sites": [["Zn", "4c", 0, 0.4607, 0.25], ["Sc", "4a", 0, 0, 0], ["In", "4c", 0, 0.7494, 0.25], ["Se", "4c", 0, 0.0669, 0.25], ["Se", "8f", 0, 0.3718, 0.0517]], "relaxed_in": "r²SCAN+rVV10", "starting_structure": "a calculated one from the Open Quantum Materials Database"}, "values": {"static_permittivity": null, "electronic_permittivity": 9.27, "ionic_permittivity": null, "refractive_index": 3.04, "principal_refractive_indices": [3.022, 3.05, 3.061], "birefringence": 0.039, "reflectance_below_the_gap": 0.256, "electronic_polarisability_Å3_per_formula_unit": 25.3, "static_permittivity_tensor": null, "electronic_permittivity_tensor": [[9.37, 0, 0], [0, 9.13, 0], [0, 0, 9.3]], "born_charges_e": [{"site": "Zn", "mean": 1.74, "tensor": [[1.93, 0, 0], [0, 1.52, 0], [0, 0, 1.79]]}, {"site": "Sc", "mean": 3.89, "tensor": [[4.61, 0, 0], [0, 2.59, 0.43], [0, -0.58, 4.47]]}, {"site": "In", "mean": 2.6, "tensor": [[2.44, 0, 0], [0, 3.11, 0], [0, 0, 2.26]]}, {"site": "Se1", "mean": -2.66, "tensor": [[-2.47, 0, 0], [0, -2.09, 0], [0, 0, -3.42]]}, {"site": "Se2", "mean": -2.79, "tensor": [[-3.26, 0, 0], [0, -2.56, 0.27], [0, 0.79, -2.55]]}], "infrared_active_frequencies_cm-1": [17, 31, 60, 66, 90, 91, 124, 164, 169, 173, 176, 186, 204, 250, 262, 265], "permittivity_that_each_adds": null, "other_optical_frequencies_cm-1": [26, 43, 44, 67, 77, 78, 88, 116, 116, 132, 152, 170, 177, 180, 185, 208, 236], "highest_polar_longitudinal_frequency_cm-1": 285}, "ground_state": {"method": "r²SCAN+rVV10", "program": "dft", "energy_above_hull_meV_per_atom": 64, "magnetic_order": "none"}, "notes_on_the_results": {"notes": ["The least direct gap is only 1.41 eV in r²SCAN+rVV10, whose gaps are usually too narrow, so the electronic permittivity and the figures that grow with it may be too large. In our tests r²SCAN's ε∞ was 7% above measurement in GaAs, but 29% in Cu₂O, whose band edge has d states.", "The static permittivity is too unsure to count as a result. A polar vibration, at 17 cm⁻¹, is too near zero to tell whether the crystal would distort, since for such a vibration a real frequency under 20 cm⁻¹ can't be told from an imaginary one. As calculated, the static permittivity would be 51.3 along a, 25.0 along b and 83.3 along c, with a mean of 53.2. The polar vibrations' mean frequency, weighted by what each adds and taken over inverse squares, is only roughly 23 cm⁻¹.", "The lowest optical vibration's kinetic energy is 73% In and 17% Se, and the highest one's 47% Sc, 28% Zn and 26% Se.", "The structure's symmetry forbids piezoelectricity."]}, "run_times": {"this_property": ["r²SCAN+rVV10 finite-difference Γ-point phonons with their ground state, 2 runs (12 atoms): 61 s (96 k-points) and 8.4 min (320 k-points) on 16 vCPUs.", "r²SCAN DFPT permittivity and Born charges with their ground state (12 atoms, 96 k-points, further k-points of its own for the field's response): 97 s on 16 vCPUs (Intel Xeon).", "Together these used 2.9 vCPU-hours."]}}